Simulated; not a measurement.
{"formula": "V5MoRu4", "space_group": "P4/mmm", "property": "Bader charges", "method": {"name": "r²SCAN, with Bader's analysis of the density", "program": "our DFT code", "known_error": "In our tests on over 100 crystals, our DFT code's and VASP's mean charges of an element differed by 0.01 e in the median, and by about 0.3 e at most, in perchlorates, where our DFT code's match a calculation with all the electrons."}, "notes": ["Sites are numbered by element in the order of the structure's list, and are given only where an element's atoms differ by 0.05 e or more.", "A Bader charge is not an oxidation state: in a salt it's usually smaller, and in an alloy it also counts how the atoms share the space.", "Our own script averages the atoms' charges, and gives any maximum of the density on a bond between two like atoms of a non-metal or metalloid to those atoms.", "Electrons between the atoms, as in an electride, count as an atom's unless the density has a maximum there.", "The remaining notes are on the crystal's structure and ground state.", "r²SCAN can give a metal moments that are too large, or that the real one lacks, and can choose the wrong order."], "structure": {"cell": {"a": 3.005, "c": 15.045}, "sites": [["V", "1a", 0, 0, 0], ["V", "2g", 0, 0, 0.1992], ["V", "2g", 0, 0, 0.4004], ["Mo", "1d", 0.5, 0.5, 0.5], ["Ru", "2h", 0.5, 0.5, 0.0986], ["Ru", "2h", 0.5, 0.5, 0.298]], "relaxed_in": "r²SCAN", "starting_structure": "a calculated one from the Alexandria database"}, "values": {"mean_charges_e": {"V": 1.03, "Mo": -0.57, "Ru": -1.14}, "charges_of_unlike_sites_e": {"V1": 1.12, "V2": 1.12, "V3": 0.89}, "mean_basin_volumes_Å3": {"V": 9.5, "Mo": 16.8, "Ru": 17.8}}, "ground_state": {"method": "r²SCAN", "program": "our DFT code", "energy_above_hull_meV_per_atom": 22, "magnetic_order": "ferromagnetic"}, "run_times": {"this_property": ["Our DFT code, r²SCAN single point with Bader charges (10 atoms, 676 k-points, spin-polarised): 28 s on 16 vCPUs (AMD EPYC)."]}}